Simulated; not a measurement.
{"formula": "Al2SeO6", "space_group": "Pnnm", "property": "lattice thermal conductivity", "of": {"temperature_K": 600}, "method": {"name": "the phonons' Boltzmann equation with three-phonon, four-phonon and isotope scattering, and wave-like tunnelling between branches, on forces from r²SCAN", "program": "The DFT code, phono3py 4.13 and FourPhonon 1.3, with our own scripts for the force constants", "known_error": "In our test of r²SCAN near 300 K on 44 crystals that are bonded in three dimensions, it lay typically 13% above single crystals' measured values and 50% above polycrystals', and one in ten was off by a factor of 2."}, "notes": ["The conductivity is a mean over directions, for the perfect lattice as it is at 0 K, whether or not that survives to this temperature.", "The force constants were fitted to the forces in 78 randomly displaced supercells, with Born charges found by perturbation theory with r²SCAN.", "The strongest bonds set the cubic forces' share, which says little of a loosely held atom.", "The carriers' medians are weighted by the heat that each mode carries, and that of the free path needn't be the product of the other two. These medians follow whichever modes still carry the heat, so more scattering can raise them.", "Branches are counted from the lowest at each wavevector.", "The phonons' mesh has 405 wavevectors, and a listed mode's share of the heat is that of all its equivalent wavevectors together. The modes nearest Γ also stand for the longer waves that the mesh misses, so their shares, and those of the lowest frequencies, depend on the mesh.", "Tunnelling between branches is in the conductivity, and is left out of the shares of the heat and of the medians.", "The crystal is taken as perfectly ordered, and any mixing of its elements on one kind of site, as in a solid solution, would usually lower the conductivity, and greatly if their masses differ widely.", "An element's sites are numbered in the order in which the structure lists them.", "Wavevectors q are in the reciprocal axes of the conventional cell.", "The remaining notes are on the crystal's structure and ground state.", "The gap in r²SCAN is typically 20 to 30% too narrow, by our tests."], "structure": {"cell": {"a": 4.474, "b": 4.775, "c": 7.928}, "sites": [["Al", "4e", 0, 0, 0.1912], ["Se", "2c", 0, 0.5, 0], ["O", "4g", 0.1995, 0.1852, 0], ["O", "8h", 0.2257, 0.6632, 0.163]], "relaxed_in": "r²SCAN", "starting_structure": "a calculated one from the Alexandria database"}, "values": {"conductivity_W_per_m_K": 11, "conductivity_by_axis_W_per_m_K": {"a": 9.5, "b": 13, "c": 12}, "isotopically_pure_conductivity_W_per_m_K": 11, "conductivity_in_100_nm_grains_W_per_m_K": 8.3, "conductivity_by_axis_within_one_100_nm_grain_W_per_m_K": {"a": 6.1, "b": 9.9, "c": 8.7}, "frequency_below_which_heat_is_carried_in_100_nm_grains_cm-1": {"50%": 147, "90%": 384}, "percent_of_heat_by_the_lowest_three_branches_in_100_nm_grains": 60, "lattice_thermal_diffusivity_mm2_per_s": 2.9, "isochoric_heat_capacity_MJ_per_m3_K": 3.88, "heat_carriers": {"median_free_path_nm": 24, "median_speed_km_per_s": 4.5, "median_lifetime_ps": 4.5, "percent_of_heat_capacity_that_carries_half_the_heat": 1.0}, "frequency_below_which_heat_is_carried_cm-1": {"50%": 118, "90%": 317}, "percent_of_heat_by_frequency_cm-1": {"0 to 100": 40, "100 to 150": 23, "150 to 200": 16, "200 to 250": 7, "250 to 300": 3, "300 to 350": 2, "350 to 400": 2, "400 to 450": 1, "450 to 500": 1, "over 500": 4}, "percent_of_heat_by_branch": {"1": 27, "2": 18, "3": 25, "4": 5, "5": 8, "6": 2, "7 to 54": 15}, "modes_that_carry_the_most_heat": [{"branch": 3, "at": "q = (1/9, 0, 0)", "equivalent_wavevectors": 2, "frequency_cm-1": 58, "speed_km_per_s": 6.7, "lifetime_ps": 44, "percent_of_heat": 4.2}, {"branch": 1, "at": "q = (1/9, 0, 1/5)", "equivalent_wavevectors": 4, "frequency_cm-1": 52, "speed_km_per_s": 4.4, "lifetime_ps": 46, "percent_of_heat": 3.2}, {"branch": 3, "at": "q = (0, 0, 1/5)", "equivalent_wavevectors": 2, "frequency_cm-1": 79, "speed_km_per_s": 9.2, "lifetime_ps": 15, "percent_of_heat": 2.8}, {"branch": 1, "at": "q = (1/9, 1/9, 0)", "equivalent_wavevectors": 4, "frequency_cm-1": 56, "speed_km_per_s": 4.8, "lifetime_ps": 27, "percent_of_heat": 2.2}, {"branch": 1, "at": "q = (1/9, 1/9, 1/5)", "equivalent_wavevectors": 8, "frequency_cm-1": 64, "speed_km_per_s": 4.4, "lifetime_ps": 16, "percent_of_heat": 2.1}, {"branch": 3, "at": "q = (1/9, 1/9, 1/5)", "equivalent_wavevectors": 8, "frequency_cm-1": 121, "speed_km_per_s": 8.2, "lifetime_ps": 4.7, "percent_of_heat": 2.0}, {"branch": 3, "at": "q = (0, 1/9, 0)", "equivalent_wavevectors": 2, "frequency_cm-1": 76, "speed_km_per_s": 9.7, "lifetime_ps": 11, "percent_of_heat": 2.0}, {"branch": 3, "at": "q = (1/9, 1/9, 0)", "equivalent_wavevectors": 4, "frequency_cm-1": 93, "speed_km_per_s": 8.4, "lifetime_ps": 8.0, "percent_of_heat": 2.0}], "heat_capacity_weighted_anharmonic_linewidth_percent_of_frequency": 1.8, "cubic_forces_at_classical_thermal_displacements_percent_of_harmonic": 14, "four_phonon_percent_of_heat_carrying_phonons_scattering": 4, "tunnelling_percent_of_conductivity": 6}, "ground_state": {"method": "r²SCAN", "program": "dft", "energy_above_hull_meV_per_atom": 38, "magnetic_order": "none"}, "notes_on_the_results": {"notes": ["The conductivity would be 4% higher without four-phonon scattering, and unchanged in the relaxation-time approximation.", "Our own correction for the longest sound waves, which phono3py's mesh samples poorly, gives 13% of the conductivity.", "The grains' walls are taken to scatter every phonon. The conductivity in grains includes 0.73 W/(m K) of tunnelling, which was calculated again with the walls' scattering added to the modes' widths. The values by axis within one grain include tunnelling.", "Tunnelling isn't calculated again for the mean values without four-phonon scattering and with one isotope of each element, but is held at 0.73 W/(m K).", "By the fitted force constants, the lowest optical mode at Γ is 173 cm⁻¹, with 68% of its kinetic energy on O (59% on O2) and 32% on Al; and the lowest mode of the waves that double the cell, at q = (0, 0, 1/2), is 102 cm⁻¹, moving the atoms mostly along a, with 39% of its kinetic energy on O (27% on O2 and 12% on O1), 37% on Se and 24% on Al. A mode can be low because its atoms are heavy, so these shares needn't show which atom is held most loosely.", "A separate calculation of its harmonic spectrum, by frozen waves, found no imaginary mode at its own wavevectors."]}, "run_times": {"this_property": ["Drawing of randomly displaced supercells: 4 s on 4 vCPUs (AMD EPYC).", "r²SCAN single point, 26 runs: from 13 s (54 atoms, 6 k-points) to 20 s (54 atoms, 9 k-points) on 4 vCPUs (AMD EPYC), summing to 7.4 min.", "r²SCAN single point, 56 runs: from 6 s (54 atoms, 12 k-points) to 16 s (90 atoms, 2×2×2 k-mesh) on 16 vCPUs (AMD EPYC), summing to 10 min.", "r²SCAN DFPT permittivity and Born charges with their ground state (18 atoms, 75 k-points, further k-points of its own for the field's response): 12 s on 16 vCPUs (AMD EPYC).", "phono3py and FourPhonon, phonon Boltzmann transport with three-phonon scattering and randomly sampled four-phonon processes, after a fit of force constants to given forces (18 atoms, 405 three-phonon q-points): 2.8 min on 16 vCPUs (AMD EPYC).", "Together these used 4.0 vCPU-hours."]}}